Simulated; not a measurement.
{"formula": "Li2CeAs2", "space_group": "P-3m1", "property": "refractive index and optical absorption", "method": {"name": "r²SCAN by independent particles, moved to HSE06's gap, without excitons, local fields, phonons or spin–orbit coupling", "program": "dft", "known_error": "In our tests on 54 crystals with direct gaps over 1.2 eV, it missed the refractive index measured below the gap by 3% on average, while Abbe numbers were about a quarter too high, and absorption near the edge was often only half the measured."}, "notes": ["The onsets share the error of HSE06's gap. In our three tests on gaps that end in an empty f level, HSE06 without spin–orbit coupling lay 0 to 1.1 eV above the measured optical gap.", "The remaining notes are on the crystal's structure and ground state.", "r²SCAN leaves the 4f electron of trivalent Ce at the Fermi level, which can make an insulator a metal. A partly filled 4f shell has several states in r²SCAN, and a calculation can end in one that is up to 0.1 eV per atom above the lowest."], "caution": "Some of these results are doubtful; see the notes after them.", "structure": {"cell": {"a": 4.263, "c": 6.844}, "sites": [["Li", "2d", "1/3", "2/3", 0.3775], ["Ce", "1a", 0, 0, 0], ["As", "2d", "1/3", "2/3", 0.768]], "relaxed_in": "r²SCAN", "starting_structure": "a calculated one from the Materials Project"}, "values": {"refractive_index_at_long_wavelengths": 3.31, "electronic_permittivity": 11.0, "refractive_index_at_589_nm": 4.27, "refractive_index_at_589_nm_by_polarisation": {"across c": 4.47, "along c": 3.9}, "birefringence_at_long_wavelengths": 0.47, "birefringence_at_589_nm": 0.568, "abbe_number": null, "onset_of_direct_absorption_at_1_per_μm_eV": 1.67, "onset_above_band_gap_eV": 0.48, "onset_of_direct_absorption_at_10_per_μm_eV": 1.79, "direct_absorption_at_589_nm_per_μm": 30, "efficiency_of_an_ideal_solar_cell_0.5_μm_thick_by_direct_absorption_percent": 19.2}, "ground_state": {"method": "r²SCAN", "program": "dft", "energy_above_hull_meV_per_atom": 12, "magnetic_order": "none"}, "notes_on_the_results": {"notes": ["Every transition is moved up by 0.80 eV, which makes the least direct gap 1.60 eV, as in HSE06. The band gap in HSE06 is 1.19 eV, and without phonons nothing is absorbed between the two.", "The transition across r²SCAN's least direct gap, at Γ, is forbidden or nearly so: its Kane energy 2|p|²/m is under 0.01 eV. The first transition at that point whose mean Kane energy is 1 eV or more lies 2.12 eV higher.", "The polarisations' onsets lie close together: their spread, from where one reaches 1 per μm to where all do, is 0.01 eV.", "Up to 9 eV, the mean ε₂, smoothed by 0.1 eV, has peaks of 18 at 2.5 eV, 11 at 3.9 eV and 10 at 6.5 eV.", "Light of 589 nm lies above the direct gap, so the index there is the real part of a complex one, which we haven't tested and which can change fast with the wavelength. The mean index doesn't rise from 656 nm to 486, where it is 4.46 and 3.85, so it has no Abbe number.", "Sunlight (AM1.5G) offers 40.4 mA/cm² above the band gap of 1.19 eV, of which a film 500 nm thick on a mirror, with no reflection at its front, absorbs 23.6 by direct transitions. With only the radiative loss of a perfect absorber with that gap, a film's efficiency would be 19.2%. With so indirect a gap a real film also absorbs with a phonon's help, as silicon does, and could be far more efficient. That is as uncertain as the absorption near the edge.", "The shift exceeds the gap that it corrects, so the strength of the absorption near the edge is uncertain. r²SCAN misplaces the f levels of Ce, so the transitions from or to them are unreliable.", "Spin–orbit coupling, which is left out, narrows the band gap by 0.07 eV, and may move the onsets by as much.", "The remaining notes are on the crystal's structure and ground state.", "At its size, the gap in r²SCAN is typically 20 to 40% too narrow, by our tests, and can be under half the real one.", "Its Ce comes out tetravalent, with no moment, which is doubtful in a compound without N, O, F or Cl: in our tests Ce was trivalent in all 30 such compounds that had a gap and a measured structure, though most of their formulas ask for that. So the real crystal, if it exists, may have moments on Ce, and then a narrower gap or none, whatever the method's usual error."]}, "run_times": {"this_property": ["HSE06 single point with band energies (5 atoms, 196 k-points, bands at 8 k-points): 91 s on 16 vCPUs (AMD EPYC).", "r²SCAN single point with independent-particle optics (5 atoms, 320 k-points, 58 bands, k·p interpolation between the k-points): 33 s on 4 vCPUs (Intel Xeon).", "r²SCAN single point with independent-particle optics (5 atoms, 320 k-points, 1 k-point for the optics, 20 empty bands): 12 s on 4 vCPUs (Intel Xeon).", "Together these used 27 vCPU-minutes."]}}